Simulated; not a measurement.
{"formula": "NaHgAs", "space_group": "Fddd", "property": "electric field gradients and quadrupole couplings", "method": {"name": "r²SCAN+rVV10", "program": "dft", "known_error": "These runs use's own PAW data, which differ from the ground state's."}, "notes": ["The gradients are for atoms at rest. Vzz is the tensor's principal value of largest size. A coupling is the size of eQVzz/h, for the isotope's tabulated quadrupole moment Q (Stone, IAEA, INDC(NDS)-0833, 2021).", "Spin–orbit coupling is left out, which can move the gradients at and beside Hg. In our tests it moved some heavy elements' by next to nothing, and Bi's in Bi₂Se₃ by over half.", "We haven't compared a gradient at Hg with measurement, so the known error doesn't cover it.", "The remaining notes are on the crystal's structure and ground state.", "Without spin–orbit coupling, a narrow gap in r²SCAN+rVV10 of a compound of Sb, Te, Hg or Tl can be too wide as well as too narrow."], "caution": "The crystal's structure or ground state is in some doubt; see the notes after the results.", "values": {"sites": {"Na": {"Vzz_1e21_V_per_m2": -0.91, "asymmetry": 0.29, "isotope": "23Na", "quadrupole_coupling_size_MHz": 2.28, "highest_NQR_line_MHz": 1.16}, "Hg": {"Vzz_1e21_V_per_m2": -72.7, "asymmetry": 0.25, "Vzz_axis": "towards a neighbouring As", "isotope": "201Hg", "quadrupole_coupling_size_MHz": 681, "highest_NQR_line_MHz": 344}, "As": {"Vzz_1e21_V_per_m2": -20.0, "asymmetry": 0.59, "isotope": "75As", "quadrupole_coupling_size_MHz": 151, "highest_NQR_line_MHz": 79.6}}}, "structure": {"origin_choice": 2, "cell": {"a": 10.118, "b": 10.224, "c": 12.827}, "sites": [["Na", "16g", 0.125, 0.125, 0.488], ["Hg", "16c", 0, 0, 0], ["As", "16f", 0.125, 0.3921, 0.125]], "relaxed_in": "r²SCAN+rVV10", "starting_structure": "a calculated one from the Open Quantum Materials Database"}, "ground_state": {"method": "r²SCAN+rVV10", "program": "dft", "energy_above_hull_meV_per_atom": 20, "magnetic_order": "none"}, "notes_on_the_results": {"notes": ["The remaining notes are on the crystal's structure and ground state.", "Another structure of this formula, one built by analogy with a form of NaCdAs, in space group Pnma, lies 6 meV per atom below the crystal."]}, "run_times": {"this_property": ["r²SCAN+rVV10 single point with electric field gradients (12 atoms, 128 k-points): 35 s on 4 vCPUs (Intel Xeon)."]}}